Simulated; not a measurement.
{"formula": "Ta6NbMo2", "space_group": "C2/m", "property": "orbital make-up of the electronic states", "method": {"name": "r²SCAN, with Löwdin's projections of the states", "program": "our DFT code", "known_error": "In our tests on 61 crystals, our DFT code and VASP agreed within 0.05 eV on a centre and 1 point on a share nine times in ten, but another choice of orbitals often changes a share by 10 to 60% of itself, and typically moves a centre by 0.1 eV, or by 0.3 for an early metal's d and 0.7 for a metal's p."}, "notes": ["Our DFT code projects the states on free atoms' orbitals, made orthogonal by Löwdin's method, and our own script averages over energy, so counts and shares are approximate.", "A shell's centre is the mean energy of the middle 80% of its filled states, over all its element's atoms, and its marks are the means around their 10% and 90% points. Its count includes its share of the bonds, so a formally empty shell has one too.", "Energies are from the Fermi level, and states are counted down to −17 eV. A shell may have gaps between its marks, so its centre is a mean and needn't be a level. Weight in a distant band can pull a mark far out, and the centre too.", "Densities of states are of both spins, and are converged to about 5%, except beside narrow peaks and in dips. Those at the Fermi level are averaged over about 0.1 eV, so beside a steep edge they take in its tail.", "The rest of the states lies in shells that aren't named, such as most elements' outer s, or in no orbital, as between the atoms. Most metals' empty p shells aren't projected on, so their neighbours' counts and shares take in part of that weight.", "These states are calculated without spin–orbit coupling, which would split Ta 5d."], "values": {"filled_shells": {"Ta 5d": {"electrons_per_atom": 4.0, "centre_eV": -1.92, "lower_mark_eV": -3.9, "upper_mark_eV": -0.4}, "Nb 4d": {"electrons_per_atom": 4.2, "centre_eV": -1.92, "lower_mark_eV": -3.8, "upper_mark_eV": -0.5}, "Mo 4d": {"electrons_per_atom": 5.4, "centre_eV": -2.0, "lower_mark_eV": -3.8, "upper_mark_eV": -0.6}}, "states_at_the_fermi_level_per_eV_per_atom": 0.97, "mean_states_per_eV_per_atom_in_ranges_from_the_fermi_level": {"−1.5 to 0 eV": 1.27, "−0.3 to 0 eV": 1.03, "0 to 0.3 eV": 0.87, "0 to 1.5 eV": 0.53}, "shares_at_the_fermi_level_percent": {"Ta 5d": 63, "Mo 4d": 12, "Nb 4d": 9, "the rest": 15}, "states_at_the_fermi_level_per_eV_per_atom_of_its_element": {"Ta 5d": 0.92, "Nb 4d": 0.82, "Mo 4d": 0.54}}, "structure": {"cell": {"a": 10.351, "b": 3.243, "c": 9.862, "beta": 108.24}, "sites": [["Ta", "4i", 0.01, 0, 0.3321], ["Ta", "4i", 0.328, 0, 0.1159], ["Ta", "4i", 0.33, 0, 0.4347], ["Nb", "2a", 0, 0, 0], ["Mo", "4i", 0.333, 0, 0.7792]], "relaxed_in": "r²SCAN", "starting_structure": "a calculated one from the Alexandria database"}, "ground_state": {"method": "r²SCAN", "program": "our DFT code", "energy_above_hull_meV_per_atom": 17, "magnetic_order": "none"}, "notes_on_the_results": {"notes": ["Within 1.5 eV of the Fermi level the density of states, per eV and atom and averaged over about 0.1 eV, is highest (1.47) at −0.80 eV. It stays above half of that from −2.18 to +0.28 eV, which reaches beyond those 1.5 eV. Within 1.5 eV of the Fermi level it is lowest (0.36) at +0.90 eV."]}, "run_times": {"this_property": ["Our DFT code, r²SCAN single point with density of states (9 atoms, 12×12×12 k-mesh, 22×22×22 k-mesh for the density of states): 3.7 min on 16 vCPUs (AMD EPYC)."]}}